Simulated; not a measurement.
{"formula": "Rb2NaHoF6", "space_group": "I4/m", "property": "large polarons", "method": {"name": "r²SCAN, by Fröhlich's model and Feynman's solution of it, from the band masses, the Born charges and the vibrations at Γ", "program": "our DFT code", "known_error": "In our tests on six simple semiconductors and halides, the electrons' coupling lay within 20% of the value that follows from measurements in five (listed by Devreese, arXiv:cond-mat/0004497) and was half of it in CuCl (whose measured phonon we took from memory), and holes, edges of d or f bands and compounds of Pb, Bi or Po weren't tested; none of those tests used our PAW files with 4f in the core."}, "notes": ["With 4f held in the core, the band edges are those of the other electrons, and the real crystal may have a 4f level between them.", "Masses are in electron masses, at the polar phonons' energy from each band edge, and α is the Fröhlich coupling. The model leaves out short-range forces, which can trap a carrier whatever its α.", "Here k is in the reciprocal vectors of the cell that is given.", "The remaining notes are on the crystal's structure and ground state.", "Ho is calculated as trivalent, with its 4f electrons held in the core, so their moment and levels are left out. Its PAW file is pslibrary's, regenerated with an added f projector that was set by agreement with VASP.", "The gap in r²SCAN is usually too narrow, but the 4f levels that are left out, above all Pr's and Tb's, can really lie inside a wide gap, and make the real one narrower still."], "caution": "Some of these results are doubtful; see the notes after them.", "values": {"electron_frohlich_coupling": 5.5, "electron_polaron_binding_meV": null, "electron_polaron_mass_m_e": null, "hole_frohlich_coupling": null, "hole_polaron_binding_meV": null, "hole_polaron_mass_m_e": null, "mean_longitudinal_polar_phonon_meV": 33}, "structure": {"cell": {"a": 6.21, "c": 8.842}, "sites": [["Rb", "4d", 0, 0.5, 0.25], ["Na", "2a", 0, 0, 0], ["Ho", "2b", 0, 0, 0.5], ["F", "4e", 0, 0, 0.2569], ["F", "8h", 0.2311, 0.2824, 0]], "relaxed_in": "r²SCAN", "starting_structure": "a calculated one from the Materials Project"}, "ground_state": {"method": "r²SCAN", "program": "our DFT code", "energy_above_hull_meV_per_atom": 0, "magnetic_order_without_4f_moments": "none"}, "notes_on_the_results": {"notes": ["ε∞ is 2.06 and ε₀ is 8.74, and 1/ε∞ − 1/ε₀, as a mean over directions, is 0.371. The longitudinal polar modes that screen most lie between 13 and 58 meV. One mean stands for them only roughly.", "Electrons, at Γ: the conductivity mass is 0.50, and α uses ⟨√m⟩² = 0.50. Summed over the polar modes, α is 5.50, and with a mean phonon of 33 meV the length √(ħ/2mω) is 15.1 Å. The polaron is bound by 202 meV, and its mass is 2.5. The polaron's binding and mass count as no value, since so strongly coupled a carrier may well trap itself and hop, which a large polaron's model doesn't describe.", "Holes, at the zone-boundary point k = (0, 0, 1): the conductivity mass is 7.9, and α uses ⟨√m⟩² = 9.7. Summed over the polar modes, α is 24.02, and with a mean phonon of 33 meV the length √(ħ/2mω) is 3.4 Å. The polaron is bound by 2140 meV, and its mass is 120000. With the band's anisotropy, the coupling is taken to add to the polaron's mass as α = 29.69 would in a round band. By direction and band, the masses run from about 5.5 to 57 or more, so one mass stands for them only roughly. The polaron's binding and mass are unsure, since so strongly coupled a carrier may well trap itself and hop, which a large polaron's model doesn't describe. None of these numbers for the holes counts as a value, since in r²SCAN another valley at a point near k = (0.16, 0.16, 0), or a flat stretch of the band, lies within 0.05 eV of their edge, and the model leaves that out.", "The lowest vibration at Γ, at 26 cm⁻¹, is too near zero to tell whether the crystal would distort."]}, "run_times": {"this_property": ["Our DFT code, r²SCAN DFPT Γ-point phonons, permittivity and Born charges with their ground state (10 atoms, 4×4×4 k-mesh): 1.8 min on 16 vCPUs (AMD EPYC).", "Our DFT code, r²SCAN single point with band energies, 5 runs (10 atoms, 4×4×4 k-mesh): from 7 s (bands at 5 k-points) to 12 s (bands at 43 k-points) on 4 vCPUs (AMD EPYC), summing to 51 s.", "Together these used 32 vCPU-minutes."]}}